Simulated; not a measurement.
{"material": "RuO₂ on InAs(001)", "family": "semiconductors under one contact", "design": {"semiconductor": "InAs", "face": "(001)", "contact": "RuO2"}, "name": "RuO₂ on InAs(001)", "semiconductor": "InAs", "semiconductor_face": "(001)", "contact": "RuO2", "contact_structure": "rutile type", "contact_space_group": "P4_2/mnm", "spin": "none, so any magnetic order is left out", "terminating_element": null, "segregated_element": null, "method": "Periodic cells of alternating semiconductor and contact, each with two interfaces and its own orientation of the contact, which takes the strain. The learned potential PET-MAD chose each cell's endings and arrangement. Our DFT code then relaxed all but the semiconductor's middle in r²SCAN (PAW, 480 eV). A barrier joins r²SCAN's Fermi level to the bulk's HSE06 band edges through the electrostatic potential in that middle, with spin–orbit coupling in the valence edge. It and the interface energy are means of the cell's two interfaces. The interface energy is against the bulk semiconductor and the strained contact, whose strain energy is the learned potential's, at the chemical potentials given, which are in the middle of any range that is left free, and against the pure element for any added atoms. That with no reservoir has each cell at the potentials that favour it least, of those that the two crystals allow. A relaxation has settled once its forces are under 0.12 eV/Å and the next step promises under 0.03 eV, or once they are under 0.35 eV/Å and two steps have gained under 0.03 eV.", "check_against_measurements": {"summary": "The calculated electron barriers were compared with 84 published values, for cleanly laid metals and a few silicides on 16 semiconductors, and their difference between two semiconductors under one contact was 0.42 eV off (root mean square), or 0.38 eV without two partly finished cases. Diamond, SiC, GaN and ZnO were then set aside, as their barriers had been 0.6 to 1.2 eV off in separate checks of changing the contact, and on the other eleven it was 0.30 eV off, against 0.58 eV for predicting none, with barriers that were 0.16 eV too low on average, and nearly 0.4 eV on ZnS, ZnTe and CdTe. The difference between two contacts on one III–V crystal was worse than predicting none, and so was that between two nitrides or other such compounds on Si or Ge. On Ge, counting a later comparison, six of the seven contacts that were calculated under 0.35 eV measure 0.49 to 0.60. The ordered alloys, InAs, GaSb, AlSb, AlP, BP, BAs, BeTe, CdSe, the polar faces of CdS, compound contacts on any of these but Si and Ge, hole barriers, interface energies and the effect of changing the face are unchecked.", "properties": {"electron barrier": {"bar": "missed, with an error in a change of 0.42 eV, against a bar of 0.40 and 1.50 for predicting no change, once two partly finished cases are counted", "least_change_taken_as_resolved": "0.45 eV"}}, "failed": {"a barrier's change between two contacts on one III–V crystal": "an error in a change of 0.22 eV, against a bar of 0.40 and 0.17 for predicting no change", "a barrier's change between two nitrides or other such compounds on Si or Ge": "an error in a change of 0.36 eV, against a bar of 0.40 and 0.26 for predicting no change"}}, "notes": ["arsenic's chemical potential is against its layers as r²SCAN relaxed them, which lie much further apart than in grey arsenic", "every interface is clean and at 0 K; the search lets the outer 3 to 4 Å of each crystal mix, which for a reactive metal can take up most or all of the contact, as that may be only 11 Å thick", "the search is short and can miss the lowest arrangement, and the barriers have no image lowering or band bending", "the k-mesh is shifted to leave out the zone's centre, so states at a band's very edge aren't sampled; a negative barrier means that the Fermi level lies in the band, and its size is rough", "VASP supplied the band edges' small steps from the k-mesh to the true extrema, and the spin–orbit shift"], "caution": "Some of these results are doubtful; see the notes after them.", "electron_barrier_eV": -0.45, "hole_barrier_eV": 0.7, "hse06_band_gap_eV": 0.25, "interface_energy_J_per_m2": -0.82, "interface_energy_with_no_reservoir_J_per_m2": 0.74, "values_are": "means over the cells", "cells_without_a_result": 0, "barrier_standard_error_eV": 0.24, "barrier_standard_error_is": "from the difference between a cell's two interfaces", "chemical_potentials_against_the_elements_eV": {"In": -0.39, "As": -0.39, "Ru": -1.77, "O": -0.89}, "cells": [{"contact_face": "(100)", "contact_strains_percent": [2.3, -1.7], "area_angstrom2": 56.0, "formula": "As23In25O50Ru20", "electron_barrier_eV": -0.0, "hole_barrier_eV": 0.25, "interface_energy_J_per_m2": -0.63, "rough_electron_barriers_at_the_semiconductors_upper_and_lower_faces_from_the_field_in_its_middle_eV": [0.11, -0.12], "k_mesh": [6, 4, 1], "largest_force_eV_per_angstrom": 0.117, "relaxation_settled": true, "thickest_mixed_layer_angstrom": 3.1, "contact_atoms": 70, "contact_atoms_over_3.6_angstrom_from_the_semiconductors": 37, "structure_from_the_learned_potential": {"lattice_angstrom": [[4.319, 4.319, 0.0], [-8.638, 4.319, 0.0], [0.425, -0.707, 36.305]], "species": ["O", "O", "O", "O", "O", "O", "O", "O", "Ru", "Ru", "Ru", "Ru", "O", "O", "O", "In", "O", "O", "O", "O", "In", "In", "In", "O", "As", "O", "As", "As", "In", "In", "In", "As", "As", "As", "In", "In", "In", "As", "As", "As", "In", "In", "In", "As", "As", "As", "In", "In", "In", "As", "As", "As", "In", "In", "In", "As", "As", "As", "In", "In", "In", "As", "As", "As", "In", "O", "In", "In", "O", "As", "As", "O", "O", "O", "O", "O", "O", "O", "Ru", "Ru", "Ru", "Ru", "O", "O", "O", "O", "O", "O", "O", "O", "Ru", "Ru", "Ru", "Ru", "O", "O", "O", "O", "O", "O", "O", "O", "Ru", "Ru", "Ru", "Ru", "O", "O", "O", "O", "O", "O", "O", "O", "Ru", "Ru", "Ru", "Ru"], "cartesian_positions_angstrom": [[-0.803, 2.981, -15.789], [-6.218, 4.16, -15.678], [-4.091, 6.276, -15.665], [1.342, 5.157, -15.679], [-1.334, 5.848, -15.173], [-0.279, 0.324, -15.154], [1.867, 2.5, -15.148], [-3.46, 3.578, -15.15], [-7.212, 5.094, -14.322], [-1.444, 4.092, -14.334], [-5.071, 7.266, -14.291], [0.399, 6.119, -14.29], [-2.173, 2.384, -13.516], [-3.282, 7.643, -13.449], [-5.533, 5.574, -13.211], [-3.698, 4.652, -13.136], [-0.147, 4.55, -13.147], [0.581, 1.67, -12.732], [-4.634, 2.842, -12.712], [2.752, 3.754, -12.695], [-1.292, 1.363, -11.985], [-2.117, 7.331, -11.748], [1.983, 2.373, -11.392], [-2.918, 5.444, -11.286], [-2.439, 3.905, -10.25], [1.185, 3.904, -10.012], [-6.428, 4.645, -9.769], [2.299, 5.307, -9.566], [-0.395, 4.226, -8.535], [-4.225, 4.227, -8.357], [-8.583, 4.337, -8.274], [-4.307, 6.435, -6.888], [0.012, 2.219, -6.83], [-0.034, 6.363, -6.909], [-2.16, 2.16, -5.344], [-2.16, 6.478, -5.344], [2.16, 2.16, -5.344], [-2.16, 4.319, -3.818], [-6.478, 4.319, -3.818], [2.16, 4.319, -3.818], [-4.319, 8.638, -2.29], [0.0, 4.319, -2.29], [-4.319, 4.319, -2.29], [0.0, 2.16, -0.764], [-4.319, 2.16, -0.764], [-4.319, 6.478, -0.764], [-2.16, 6.478, 0.764], [-6.478, 6.478, 0.764], [-2.16, 2.16, 0.764], [-6.478, 4.319, 2.29], [2.16, 4.319, 2.29], [-2.16, 4.319, 2.29], [0.0, 4.319, 3.818], [-4.319, 4.319, 3.818], [0.0, 0.0, 3.818], [-4.319, 2.16, 5.344], [-4.319, 6.478, 5.344], [0.0, 2.16, 5.344], [-6.463, 6.359, 6.862], [-2.17, 2.193, 6.79], [-2.188, 6.579, 6.964], [2.391, 4.327, 8.191], [-2.272, 4.267, 8.377], [-6.312, 4.382, 8.583], [0.111, 4.341, 9.416], [-0.328, 6.352, 9.908], [0.056, 0.251, 10.001], [-3.966, 3.948, 10.449], [0.231, 2.347, 10.557], [-1.844, 6.231, 10.912], [1.963, 2.733, 10.902], [1.568, 4.417, 11.341], [-3.944, 5.723, 11.546], [-5.766, 3.443, 11.701], [-2.909, 2.775, 12.014], [-4.163, 8.302, 12.055], [-1.02, 5.023, 12.019], [-6.496, 6.236, 12.435], [0.799, 5.436, 12.955], [-4.608, 6.555, 13.104], [-1.448, 3.34, 13.091], [-6.841, 4.372, 13.133], [-1.822, 1.573, 13.853], [0.317, 3.739, 13.871], [-2.888, 6.951, 13.909], [-5.103, 4.85, 13.955], [-0.168, 6.425, 14.331], [-2.371, 4.284, 14.389], [3.05, 3.222, 14.444], [0.839, 1.036, 14.446], [-4.079, 3.813, 15.261], [1.306, 2.773, 15.269], [-1.877, 5.986, 15.265], [-0.867, 0.62, 15.289], [-3.598, 5.53, 16.137], [1.748, 4.478, 16.15], [-5.779, 3.375, 16.145], [-0.402, 2.33, 16.148], [-3.084, 2.842, 16.637], [-6.325, 6.085, 16.625], [-0.92, 5.004, 16.644], [-4.176, 8.253, 16.642], [-1.383, 3.303, 17.523], [-4.605, 6.526, 17.48], [0.775, 5.466, 17.521], [-6.775, 4.375, 17.495], [-5.062, 4.828, 18.359], [0.335, 3.753, 18.376], [-2.906, 6.988, 18.377], [-1.831, 1.581, 18.379], [-2.365, 4.305, 18.89], [3.054, 3.18, 18.854], [-0.211, 6.472, 18.875], [0.884, 1.027, 18.861], [-4.082, 3.864, 19.729], [1.342, 2.749, 19.71], [-1.928, 6.036, 19.758], [-0.846, 0.57, 19.74]]}, "structure_relaxed_in_r2scan": {"lattice_angstrom": [[4.319, 4.319, 0.0], [-8.638, 4.319, 0.0], [0.528, -0.785, 36.351]], "species": ["O", "O", "O", "O", "O", "O", "O", "O", "Ru", "Ru", "Ru", "Ru", "O", "O", "O", "In", "O", "O", "O", "O", "In", "In", "In", "O", "As", "O", "As", "As", "In", "In", "In", "As", "As", "As", "In", "In", "In", "As", "As", "As", "In", "In", "In", "As", "As", "As", "In", "In", "In", "As", "As", "As", "In", "In", "In", "As", "As", "As", "In", "In", "In", "As", "As", "As", "In", "O", "In", "In", "O", "As", "As", "O", "O", "O", "O", "O", "O", "O", "Ru", "Ru", "Ru", "Ru", "O", "O", "O", "O", "O", "O", "O", "O", "Ru", "Ru", "Ru", "Ru", "O", "O", "O", "O", "O", "O", "O", "O", "Ru", "Ru", "Ru", "Ru", "O", "O", "O", "O", "O", "O", "O", "O", "Ru", "Ru", "Ru", "Ru"], "cartesian_positions_angstrom": [[-0.801, 3.018, -15.775], [-6.254, 4.202, -15.726], [-4.116, 6.326, -15.707], [1.334, 5.191, -15.716], [-1.368, 5.887, -15.254], [-0.296, 0.364, -15.188], [1.859, 2.531, -15.173], [-3.534, 3.655, -15.156], [-7.222, 5.116, -14.367], [-1.36, 4.18, -14.367], [-5.069, 7.303, -14.345], [0.362, 6.123, -14.333], [-2.217, 2.479, -13.509], [-3.304, 7.673, -13.506], [-5.517, 5.603, -13.31], [-3.736, 4.566, -13.127], [0.049, 4.466, -13.249], [0.575, 1.677, -12.78], [-4.731, 2.791, -12.738], [2.761, 3.776, -12.735], [-1.303, 1.386, -12.038], [-2.202, 7.33, -11.775], [1.981, 2.385, -11.449], [-2.958, 5.425, -11.332], [-2.452, 3.909, -10.269], [1.149, 3.852, -10.016], [-6.433, 4.659, -9.806], [2.29, 5.246, -9.615], [-0.431, 4.217, -8.528], [-4.234, 4.246, -8.373], [-8.593, 4.323, -8.301], [-4.307, 6.437, -6.876], [0.009, 2.204, -6.836], [-0.035, 6.368, -6.921], [-2.16, 2.16, -5.344], [-2.16, 6.478, -5.344], [2.16, 2.16, -5.344], [-2.16, 4.319, -3.818], [-6.478, 4.319, -3.818], [2.16, 4.319, -3.818], [-4.319, 8.638, -2.29], [0.0, 4.319, -2.29], [-4.319, 4.319, -2.29], [0.0, 2.16, -0.764], [-4.319, 2.16, -0.764], [-4.319, 6.478, -0.764], [-2.16, 6.478, 0.764], [-6.478, 6.478, 0.764], [-2.16, 2.16, 0.764], [-6.478, 4.319, 2.29], [2.16, 4.319, 2.29], [-2.16, 4.319, 2.29], [0.0, 4.319, 3.818], [-4.319, 4.319, 3.818], [0.0, 0.0, 3.818], [-4.319, 2.16, 5.344], [-4.319, 6.478, 5.344], [0.0, 2.16, 5.344], [-6.454, 6.33, 6.889], [-2.169, 2.167, 6.776], [-2.193, 6.611, 6.986], [2.421, 4.327, 8.201], [-2.298, 4.251, 8.341], [-6.359, 4.383, 8.672], [0.1, 4.282, 9.331], [-0.265, 6.27, 9.954], [-0.032, 0.342, 10.143], [-3.91, 3.901, 10.451], [0.179, 2.444, 10.748], [-1.735, 6.168, 11.007], [1.974, 2.738, 10.952], [1.791, 4.422, 11.453], [-3.876, 5.611, 11.654], [-5.668, 3.405, 11.745], [-2.833, 2.775, 12.049], [-4.034, 8.217, 12.129], [-0.886, 5.028, 12.132], [-6.406, 6.202, 12.443], [0.922, 5.436, 13.003], [-4.525, 6.51, 13.146], [-1.327, 3.308, 13.106], [-6.735, 4.356, 13.186], [-1.717, 1.547, 13.891], [0.422, 3.728, 13.89], [-2.821, 6.928, 13.948], [-5.004, 4.807, 14.027], [-0.074, 6.394, 14.362], [-2.275, 4.226, 14.415], [3.117, 3.178, 14.452], [0.939, 1.018, 14.46], [-3.97, 3.767, 15.294], [1.39, 2.752, 15.294], [-1.785, 5.938, 15.298], [-0.771, 0.588, 15.305], [-3.505, 5.49, 16.176], [1.838, 4.453, 16.188], [-5.687, 3.327, 16.178], [-0.314, 2.294, 16.19], [-2.985, 2.8, 16.654], [-6.237, 6.054, 16.633], [-0.822, 4.959, 16.654], [-4.087, 8.22, 16.638], [-1.287, 3.264, 17.556], [-4.517, 6.494, 17.496], [0.87, 5.426, 17.551], [-6.685, 4.344, 17.509], [-4.976, 4.795, 18.389], [0.423, 3.715, 18.418], [-2.822, 6.959, 18.402], [-1.744, 1.549, 18.423], [-2.288, 4.264, 18.883], [3.14, 3.148, 18.87], [-0.122, 6.437, 18.869], [0.969, 0.994, 18.879], [-4.008, 3.826, 19.753], [1.438, 2.704, 19.749], [-1.857, 6.001, 19.746], [-0.76, 0.536, 19.768]]}}, {"contact_face": "(001)", "contact_strains_percent": [-3.6, -3.6], "area_angstrom2": 37.3, "formula": "As17In16O32Ru11", "electron_barrier_eV": -0.58, "hole_barrier_eV": 0.83, "interface_energy_J_per_m2": -1.06, "rough_electron_barriers_at_the_semiconductors_upper_and_lower_faces_from_the_field_in_its_middle_eV": [-1.29, 0.12], "k_mesh": [4, 4, 1], "largest_force_eV_per_angstrom": 0.098, "relaxation_settled": true, "thickest_mixed_layer_angstrom": 3.0, "contact_atoms": 43, "contact_atoms_over_3.6_angstrom_from_the_semiconductors": 15, "structure_from_the_learned_potential": {"lattice_angstrom": [[4.319, 4.319, 0.0], [-4.319, 4.319, 0.0], [-2.593, 1.1, 34.868]], "species": ["Ru", "Ru", "O", "O", "O", "O", "O", "O", "Ru", "O", "Ru", "O", "O", "O", "In", "O", "In", "As", "As", "O", "In", "In", "As", "As", "In", "In", "As", "As", "In", "In", "As", "As", "In", "In", "As", "As", "In", "In", "As", "As", "In", "In", "As", "As", "In", "In", "O", "O", "O", "O", "As", "As", "O", "O", "Ru", "O", "O", "As", "O", "O", "O", "O", "Ru", "Ru", "O", "O", "O", "O", "Ru", "Ru", "Ru", "Ru", "O", "O", "O", "O"], "cartesian_positions_angstrom": [[-0.803, 3.718, -14.954], [3.568, 3.651, -14.898], [-2.122, 5.056, -15.038], [0.539, 2.379, -15.005], [0.566, 6.613, -14.966], [2.24, 5.024, -14.939], [0.149, 0.181, -13.503], [0.057, 4.563, -13.42], [1.31, 1.539, -13.455], [-1.68, 2.934, -13.378], [1.415, 5.843, -13.397], [-1.591, 7.075, -13.372], [2.467, 5.086, -11.747], [0.783, 2.323, -11.75], [-0.693, 3.748, -11.599], [0.457, 6.492, -11.589], [2.798, 3.044, -11.081], [1.635, 5.883, -10.374], [-2.196, 4.967, -9.872], [0.896, 4.35, -9.869], [4.115, 4.256, -8.67], [-0.375, 4.33, -8.1], [-0.034, 2.032, -6.922], [0.026, 6.588, -6.841], [-2.16, 2.16, -5.344], [2.16, 2.16, -5.344], [-2.16, 4.319, -3.818], [2.16, 4.319, -3.818], [4.319, 4.319, -2.29], [0.0, 4.319, -2.29], [0.0, 2.16, -0.764], [0.0, 6.478, -0.764], [-2.16, 2.16, 0.764], [2.16, 2.16, 0.764], [-2.16, 4.319, 2.29], [2.16, 4.319, 2.29], [4.319, 4.319, 3.818], [0.0, 4.319, 3.818], [0.0, 2.16, 5.344], [0.0, 6.478, 5.344], [2.167, 6.425, 6.811], [-2.173, 6.545, 6.853], [-2.123, 4.295, 8.31], [2.281, 4.356, 8.462], [0.031, 4.539, 9.736], [0.212, 8.42, 9.949], [-0.282, 6.408, 10.647], [-0.065, 3.672, 11.604], [-2.531, 5.674, 11.786], [3.85, 4.106, 11.941], [-1.329, 2.567, 12.051], [-1.243, 6.772, 12.155], [-2.103, 3.441, 13.431], [-0.44, 1.882, 13.47], [-3.472, 4.803, 13.481], [-0.379, 6.102, 13.488], [2.116, 3.246, 13.564], [1.168, 4.831, 13.623], [0.18, 4.074, 15.004], [0.053, 8.287, 15.063], [-2.558, 5.541, 15.061], [1.858, 5.598, 15.146], [-1.195, 2.718, 15.096], [-1.232, 6.888, 15.172], [-0.371, 1.877, 16.663], [-0.353, 6.115, 16.724], [-2.046, 3.475, 16.678], [2.27, 3.401, 16.728], [-3.408, 4.789, 16.682], [0.98, 4.784, 16.748], [-1.198, 6.915, 18.315], [-1.219, 2.648, 18.261], [-2.545, 5.586, 18.286], [1.79, 5.59, 18.324], [0.101, 8.295, 18.294], [0.125, 3.98, 18.311]]}, "structure_relaxed_in_r2scan": {"lattice_angstrom": [[4.319, 4.319, 0.0], [-4.319, 4.319, 0.0], [-2.57, 1.118, 34.872]], "species": ["Ru", "Ru", "O", "O", "O", "O", "O", "O", "Ru", "O", "Ru", "O", "O", "O", "In", "O", "In", "As", "As", "O", "In", "In", "As", "As", "In", "In", "As", "As", "In", "In", "As", "As", "In", "In", "As", "As", "In", "In", "As", "As", "In", "In", "As", "As", "In", "In", "O", "O", "O", "O", "As", "As", "O", "O", "Ru", "O", "O", "As", "O", "O", "O", "O", "Ru", "Ru", "O", "O", "O", "O", "Ru", "Ru", "Ru", "Ru", "O", "O", "O", "O"], "cartesian_positions_angstrom": [[-0.854, 3.719, -14.97], [3.563, 3.606, -14.938], [-2.174, 5.047, -15.049], [0.494, 2.372, -15.021], [0.554, 6.581, -14.987], [2.227, 4.984, -14.965], [0.117, 0.159, -13.515], [0.035, 4.55, -13.425], [1.246, 1.534, -13.491], [-1.704, 2.91, -13.388], [1.413, 5.811, -13.43], [-1.619, 7.048, -13.402], [2.444, 5.048, -11.778], [0.767, 2.307, -11.772], [-0.707, 3.742, -11.601], [0.473, 6.49, -11.592], [2.795, 3.016, -11.177], [1.653, 5.857, -10.393], [-2.162, 4.979, -9.806], [0.866, 4.362, -9.856], [4.122, 4.278, -8.708], [-0.346, 4.328, -8.068], [-0.021, 2.031, -6.89], [0.022, 6.599, -6.83], [-2.16, 2.16, -5.344], [2.16, 2.16, -5.344], [-2.16, 4.319, -3.818], [2.16, 4.319, -3.818], [4.319, 4.319, -2.29], [0.0, 4.319, -2.29], [0.0, 2.16, -0.764], [0.0, 6.478, -0.764], [-2.16, 2.16, 0.764], [2.16, 2.16, 0.764], [-2.16, 4.319, 2.29], [2.16, 4.319, 2.29], [4.319, 4.319, 3.818], [0.0, 4.319, 3.818], [0.0, 2.16, 5.344], [0.0, 6.478, 5.344], [2.166, 6.417, 6.824], [-2.169, 6.548, 6.87], [-2.107, 4.289, 8.302], [2.304, 4.359, 8.48], [0.04, 4.518, 9.76], [0.252, 8.424, 9.97], [-0.282, 6.402, 10.614], [-0.07, 3.647, 11.61], [-2.545, 5.655, 11.753], [3.858, 4.103, 11.924], [-1.355, 2.564, 12.066], [-1.257, 6.757, 12.135], [-2.099, 3.468, 13.453], [-0.444, 1.882, 13.481], [-3.491, 4.798, 13.477], [-0.401, 6.056, 13.466], [2.126, 3.249, 13.551], [1.197, 4.846, 13.613], [0.202, 4.061, 15.002], [0.035, 8.27, 15.062], [-2.577, 5.549, 15.07], [1.859, 5.618, 15.14], [-1.19, 2.742, 15.095], [-1.234, 6.861, 15.15], [-0.382, 1.885, 16.655], [-0.347, 6.09, 16.709], [-2.059, 3.497, 16.664], [2.284, 3.39, 16.71], [-3.437, 4.793, 16.672], [1.003, 4.774, 16.73], [-1.19, 6.891, 18.3], [-1.236, 2.669, 18.248], [-2.568, 5.603, 18.281], [1.8, 5.583, 18.313], [0.078, 8.293, 18.295], [0.14, 3.962, 18.291]]}}, {"contact_face": "(110)", "contact_strains_percent": [-1.7, -3.6], "area_angstrom2": 37.3, "formula": "As16In18O38Ru16", "electron_barrier_eV": -0.76, "hole_barrier_eV": 1.01, "interface_energy_J_per_m2": -0.78, "k_mesh": [4, 4, 1], "largest_force_eV_per_angstrom": 0.057, "relaxation_settled": true, "thickest_mixed_layer_angstrom": 1.8, "contact_atoms": 54, "contact_atoms_over_3.6_angstrom_from_the_semiconductors": 30, "structure_from_the_learned_potential": {"lattice_angstrom": [[4.319, 4.319, 0.0], [-4.319, 4.319, 0.0], [-1.087, 2.436, 39.689]], "species": ["O", "O", "O", "Ru", "Ru", "O", "Ru", "Ru", "O", "O", "O", "O", "O", "O", "In", "As", "In", "O", "As", "As", "In", "In", "As", "As", "In", "In", "As", "As", "In", "In", "As", "As", "In", "In", "As", "As", "In", "In", "As", "As", "In", "In", "As", "As", "In", "In", "O", "As", "In", "In", "O", "O", "O", "O", "O", "O", "Ru", "Ru", "Ru", "Ru", "O", "O", "O", "O", "O", "O", "Ru", "Ru", "O", "O", "Ru", "Ru", "O", "O", "O", "O", "O", "O", "Ru", "Ru", "O", "O", "Ru", "Ru", "O", "O", "O", "O"], "cartesian_positions_angstrom": [[-2.558, 5.272, -16.274], [-0.362, 7.409, -16.272], [-0.118, 4.965, -15.124], [-1.415, 6.287, -15.082], [1.783, 5.286, -15.104], [-2.282, 2.875, -15.084], [-3.618, 4.192, -15.021], [-0.375, 3.07, -15.035], [-0.637, 1.171, -14.97], [1.589, 3.341, -14.804], [-2.536, 5.367, -13.55], [-0.363, 7.304, -13.517], [1.67, 5.359, -13.043], [-0.375, 3.068, -12.975], [1.674, 3.176, -12.581], [0.269, 6.115, -12.268], [-1.83, 4.124, -12.01], [1.074, 7.154, -11.178], [2.136, 3.336, -9.933], [-2.138, 5.205, -9.665], [-0.002, 8.564, -8.487], [0.037, 4.267, -8.365], [-0.068, 2.085, -6.899], [0.068, 6.458, -6.894], [-2.16, 2.16, -5.344], [2.16, 2.16, -5.344], [-2.16, 4.319, -3.818], [2.16, 4.319, -3.818], [4.319, 4.319, -2.29], [0.0, 4.319, -2.29], [0.0, 2.16, -0.764], [0.0, 6.478, -0.764], [-2.16, 2.16, 0.764], [2.16, 2.16, 0.764], [-2.16, 4.319, 2.29], [2.16, 4.319, 2.29], [4.319, 4.319, 3.818], [0.0, 4.319, 3.818], [0.0, 2.16, 5.344], [0.0, 6.478, 5.344], [2.157, 6.554, 6.847], [-2.16, 6.415, 6.85], [2.212, 4.326, 8.244], [-2.14, 4.32, 8.532], [0.177, 4.298, 9.858], [4.226, 4.345, 9.94], [-0.007, 2.096, 10.69], [-0.696, 2.62, 12.243], [-1.13, 7.448, 12.335], [0.821, 5.305, 12.538], [3.126, 5.362, 13.0], [0.916, 3.025, 13.036], [-1.19, 5.547, 13.572], [0.742, 7.409, 13.607], [1.108, 5.1, 14.769], [-1.038, 2.957, 14.966], [-2.372, 4.283, 15.0], [3.046, 5.365, 15.118], [0.874, 3.163, 15.125], [-0.22, 6.453, 15.128], [2.782, 3.454, 15.175], [0.628, 1.268, 15.16], [-1.281, 5.324, 16.299], [0.918, 7.504, 16.298], [2.94, 5.443, 17.023], [0.792, 3.29, 17.028], [0.815, 7.584, 18.252], [-1.354, 5.417, 18.248], [-1.596, 3.512, 18.321], [0.56, 5.673, 18.302], [-0.273, 2.185, 18.273], [1.888, 4.344, 18.271], [-3.265, 5.177, 18.21], [-1.101, 7.334, 18.197], [2.986, 5.405, 19.519], [0.829, 3.247, 19.518], [0.747, 7.639, 20.204], [-1.404, 5.484, 20.2], [2.928, 5.464, 21.465], [0.761, 3.305, 21.462], [0.522, 1.394, 21.507], [2.676, 3.552, 21.514], [-2.467, 4.388, 21.45], [-0.317, 6.541, 21.456], [-1.147, 3.055, 21.41], [1.016, 5.217, 21.418], [0.786, 7.609, 22.684], [-1.369, 5.443, 22.714]]}, "structure_relaxed_in_r2scan": {"lattice_angstrom": [[4.319, 4.319, 0.0], [-4.319, 4.319, 0.0], [-1.092, 2.373, 39.67]], "species": ["O", "O", "O", "Ru", "Ru", "O", "Ru", "Ru", "O", "O", "O", "O", "O", "O", "In", "As", "In", "O", "As", "As", "In", "In", "As", "As", "In", "In", "As", "As", "In", "In", "As", "As", "In", "In", "As", "As", "In", "In", "As", "As", "In", "In", "As", "As", "In", "In", "O", "As", "In", "In", "O", "O", "O", "O", "O", "O", "Ru", "Ru", "Ru", "Ru", "O", "O", "O", "O", "O", "O", "Ru", "Ru", "O", "O", "Ru", "Ru", "O", "O", "O", "O", "O", "O", "Ru", "Ru", "O", "O", "Ru", "Ru", "O", "O", "O", "O"], "cartesian_positions_angstrom": [[-2.486, 5.279, -16.247], [-0.292, 7.424, -16.248], [-0.056, 4.996, -15.114], [-1.348, 6.309, -15.054], [1.846, 5.297, -15.108], [-2.232, 2.891, -15.059], [-3.566, 4.212, -14.999], [-0.322, 3.101, -15.055], [-0.574, 1.197, -14.978], [1.638, 3.354, -14.896], [-2.482, 5.396, -13.496], [-0.314, 7.308, -13.407], [1.742, 5.339, -13.012], [-0.296, 3.098, -12.967], [1.752, 3.161, -12.599], [0.352, 6.083, -12.211], [-1.794, 4.091, -12.024], [1.182, 7.093, -11.104], [2.119, 3.337, -9.899], [-2.151, 5.204, -9.654], [-0.018, 8.547, -8.508], [0.012, 4.257, -8.345], [-0.071, 2.07, -6.868], [0.066, 6.457, -6.866], [-2.16, 2.16, -5.344], [2.16, 2.16, -5.344], [-2.16, 4.319, -3.818], [2.16, 4.319, -3.818], [4.319, 4.319, -2.29], [0.0, 4.319, -2.29], [0.0, 2.16, -0.764], [0.0, 6.478, -0.764], [-2.16, 2.16, 0.764], [2.16, 2.16, 0.764], [-2.16, 4.319, 2.29], [2.16, 4.319, 2.29], [4.319, 4.319, 3.818], [0.0, 4.319, 3.818], [0.0, 2.16, 5.344], [0.0, 6.478, 5.344], [2.158, 6.551, 6.867], [-2.162, 6.413, 6.865], [2.228, 4.322, 8.239], [-2.155, 4.323, 8.537], [0.178, 4.313, 9.857], [4.216, 4.333, 10.005], [-0.023, 2.115, 10.668], [-0.706, 2.656, 12.23], [-1.169, 7.462, 12.406], [0.813, 5.365, 12.516], [3.086, 5.389, 12.974], [0.919, 3.083, 13.012], [-1.175, 5.52, 13.522], [0.769, 7.382, 13.527], [1.128, 5.103, 14.951], [-1.025, 2.957, 14.995], [-2.36, 4.282, 15.009], [3.061, 5.364, 15.134], [0.887, 3.173, 15.136], [-0.196, 6.444, 15.088], [2.806, 3.445, 15.096], [0.643, 1.274, 15.118], [-1.28, 5.338, 16.281], [0.911, 7.518, 16.283], [2.99, 5.406, 17.034], [0.836, 3.253, 17.038], [0.843, 7.567, 18.216], [-1.324, 5.401, 18.213], [-1.562, 3.487, 18.276], [0.596, 5.646, 18.257], [-0.242, 2.166, 18.286], [1.919, 4.323, 18.284], [-3.238, 5.162, 18.206], [-1.075, 7.32, 18.192], [3.011, 5.387, 19.541], [0.856, 3.232, 19.545], [0.799, 7.596, 20.163], [-1.35, 5.442, 20.163], [2.981, 5.426, 21.489], [0.816, 3.264, 21.49], [0.579, 1.348, 21.506], [2.734, 3.507, 21.514], [-2.415, 4.343, 21.424], [-0.263, 6.503, 21.427], [-1.098, 3.021, 21.429], [1.062, 5.183, 21.44], [0.828, 7.58, 22.663], [-1.334, 5.414, 22.684]]}}], "notes_on_the_results": {"notes": ["at electron barriers under 0.11 eV the Fermi level is inside r²SCAN's own conduction band, whose electrons may hold the barrier up", "in all of its cells the two crystals have mixed, so the interface isn't abrupt: the barrier there is that of the mixed layer found, and not of the contact's own crystal and face, and the interface energy includes the heat of that reaction, as far as this thin cell and short search let it go", "the search could add or remove atoms at the chemical potentials given, as if from a reservoir, and the interface energy includes what that gained; had the two crystals been their only source, with pure elements left over, the same cells would give 0.74 J/m², or less if those elements reacted in turn"]}, "run_times": ["structure search with the learned potential PET-MAD, 3 runs (76 to 118 atoms): 452 to 653 s each on 16 vCPUs (Intel Xeon).", "r²SCAN relaxation in our DFT code, 3 runs (76 to 118 atoms): 51 to 278 s each on 16 vCPUs (AMD EPYC).", "r²SCAN single point in our DFT code (118 atoms): 915 s on 16 vCPUs (Intel Xeon).", "r²SCAN single point in our DFT code, 2 runs (76 to 88 atoms): 68 to 72 s each on 16 vCPUs (AMD EPYC)."]}